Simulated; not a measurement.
{"formula": "CoAsS", "space_group": "Pmn2_1", "property": "Bader charges", "method": {"name": "r²SCAN, with Bader's analysis of the density", "program": "our DFT code", "known_error": "In our tests on over 100 crystals, our DFT code's and VASP's mean charges of an element differed by 0.01 e in the median, and by about 0.3 e at most, in perchlorates, where our DFT code's match a calculation with all the electrons."}, "notes": ["A Bader charge is not an oxidation state: in a salt it's usually smaller, and in an alloy it also counts how the atoms share the space.", "Our own script averages the atoms' charges, and gives any maximum of the density on a bond between two like atoms of a non-metal or metalloid to those atoms."], "caution": "The crystal's structure or ground state is in some doubt; see the notes after the results.", "structure": {"cell": {"a": 3.467, "b": 4.585, "c": 5.546}, "sites": [["Co", "2a", 0, 0.2388, 0], ["As", "2a", 0, 0.4585, 0.3758], ["S", "2a", 0, 0.0512, 0.6258]], "relaxed_in": "r²SCAN", "starting_structure": "a measured one from the Crystallography Open Database"}, "values": {"mean_charges_e": {"Co": 0.43, "As": 0.19, "S": -0.62}, "mean_basin_volumes_Å3": {"Co": 10.2, "As": 16.6, "S": 17.3}}, "ground_state": {"method": "r²SCAN", "program": "our DFT code", "energy_above_hull_meV_per_atom": 0, "magnetic_order": "none"}, "notes_on_the_results": {"notes": ["The remaining notes are on the crystal's structure and ground state.", "The crystal's relaxation began in space group P2_1 with 6 atoms in the primitive cell, and ended within 0.03 Å of the higher symmetry of space group Pmn2_1.", "In r²SCAN, a gap as narrow as this crystal's is often half the real one, or less."]}, "run_times": {"this_property": ["Our DFT code, r²SCAN single point with Bader charges (6 atoms, 420 k-points): 15 s on 4 vCPUs (AMD EPYC)."]}}